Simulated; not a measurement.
{"formula": "Zr6Fe16Si7", "space_group": "I4/mmm", "property": "magnetic ground state among collinear orders", "method": {"name": "r²SCAN", "program": "dft", "known_error": "On metals of V to Ni other than oxides and halides in our tests, it told rightly whether a magnet has a net moment or is an antiferromagnet in 82 of 96, made strong magnets' net moments 14% too large on average, and gave moments to 13 of 22 that have no magnetic order. Its competing phases and elements may have used any of our builds. Put on one zero, their energies agreed within 0.13 meV per atom in nine of ten, but about one magnetic run in fifty ended in another state."}, "notes": ["The moments are spins alone, and a site's is that within a sphere whose radius is about 0.4 of its atom's shortest bond.", "A label such as Zr1 counts that element's sites, in the structure's order.", "r²SCAN puts the magnetic metals Cr, Fe and Co too low in energy beside many of their compounds, so one that has been made can seem unstable, most of all where that element is among its competing phases.", "Plain r²SCAN's moments in the antiferromagnetic metals that we tested were about right where the measured ones are large, but 1 to 2 μB too high where those are about 2 μB or less. Plain r²SCAN also gives moments, small or large, to many metals that have no magnetic order."], "caution": "Some of these results are doubtful; see the notes after them.", "values": {"magnetic_order": "antiferromagnetic", "kind_of_order_is_decided_in_this_method": true, "net_moment_μB_per_formula_unit": 0.0, "site_moments_μB": {"Zr1": [0.45, -0.45], "Fe1": [2.49, -2.49], "Fe2": [2.38, -2.38], "Si3": [0.05, -0.05]}, "list_of_orders": [{"order": "the ground state's order (spins opposed in none of the Fe–Fe pairs at 2.62 Å and 1/3 at 2.72 Å)", "energy_meV_per_magnetic_atom": -3.9}, {"order": "spins opposed in none of the Fe–Fe pairs at 2.62 Å and 2/3 at 2.72 Å", "energy_meV_per_magnetic_atom": -2.8}, {"order": "parallel spins", "energy_meV_per_magnetic_atom": 0}, {"order": "spins opposed in none of the Fe–Fe pairs at 2.62 Å and all at 2.72 Å", "energy_meV_per_magnetic_atom": 23}]}, "structure": {"cell": {"a": 8.164, "c": 11.853}, "sites": [["Zr", "4e", 0, 0, 0.3096], ["Zr", "8h", 0.2918, 0.2918, 0], ["Fe", "16n", 0, 0.234, 0.125], ["Fe", "16n", 0, 0.3487, 0.3278], ["Si", "2a", 0, 0, 0], ["Si", "4c", 0, 0.5, 0], ["Si", "8f", 0.25, 0.25, 0.25]], "relaxed_in": "r²SCAN", "starting_structure": "a calculated one from the Materials Project"}, "ground_state": {"method": "r²SCAN", "program": "dft", "energy_above_hull_meV_per_atom": 66}, "notes_on_the_results": {"notes": ["By their coarse meshes of k-points, the list's energies can be several meV off.", "The crystal's relaxation began in space group Fm-3m with 29 atoms in the primitive cell, and didn't keep that symmetry.", "Spins are parallel out to 2.70 Å, and opposed in all of the Fe1–Fe1 pairs at 2.96 Å and in none at 3.82 Å. The spins form (001) layers 2.4 to 3.5 Å apart, two up and two down. In the usual cubic axes of the undistorted crystal, they are (100) layers.", "This is the lowest state found from 69 collinear starts. The list's distances and energies, per Fe, are from rougher runs with fewer k-points, on the structure relaxed from parallel spins. With the two compared states relaxed and with the full k-points, this state lies 22 meV per Fe below parallel spins. The list leaves out further states, from +25 up.", "This order ends lower than in the list, after a relaxation that strains the crystal by up to 1.6% and shifts atoms by up to 0.12 Å."]}}